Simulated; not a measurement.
{"formula": "RbTiNbO5", "space_group": "Pnma", "property": "orbital make-up of the electronic states", "method": {"name": "r²SCAN, with Löwdin's projections of the states", "program": "our DFT code", "known_error": "In our tests on 61 crystals, our DFT code and VASP agreed within 0.05 eV on a centre and 1 point on a share nine times in ten, but another choice of orbitals often changes a share by 10 to 60% of itself, and typically moves a centre by 0.1 eV, or by 0.3 for an early metal's d and 0.7 for a metal's p."}, "notes": ["Our DFT code projects the states on free atoms' orbitals, made orthogonal by Löwdin's method, and our own script averages over energy, so counts and shares are approximate.", "A shell's centre is the mean energy of the middle 80% of its filled states, over all its element's atoms, and its marks are the means around their 10% and 90% points. Its count includes its share of the bonds, so a formally empty shell has one too.", "What a shell has below the lowest energy that is counted, as in the 2s bands of N, O and F, is left out, so its count can be short.", "Energies are from the valence-band top, and states are counted down to −12 eV, or −17 for Rb 4p. A shell may have gaps between its marks, so its centre is a mean and needn't be a level. Weight in a distant band can pull a mark far out, and the centre too.", "The shares of the highest filled and the lowest empty state are means over any states that are degenerate with them. Those within 0.3 eV can differ, since a flatter band nearby can outweigh that state.", "The rest of the states lies in shells that aren't named, such as most elements' outer s, or in no orbital, as between the atoms. Most metals' empty p shells aren't projected on, so their neighbours' counts and shares take in part of that weight.", "These states are calculated without spin–orbit coupling, which would split Rb 4p.", "The remaining notes are on the crystal's structure and ground state.", "In a wide-gap oxide of Ti, V, Nb, Ta, Mo or W, the gap in r²SCAN is typically 0 to 15% below the measured edge of absorption, by our tests."], "values": {"filled_shells": {"Rb 4p": {"electrons_per_atom": 6.0, "centre_eV": -8.66, "lower_mark_eV": -8.9, "upper_mark_eV": -8.4}, "Ti 3d": {"electrons_per_atom": 2.0, "centre_eV": -2.7, "lower_mark_eV": -4.2, "upper_mark_eV": -1.0}, "Nb 4d": {"electrons_per_atom": 2.5, "centre_eV": -3.25, "lower_mark_eV": -4.6, "upper_mark_eV": -1.6}, "O 2p": {"electrons_per_atom": 4.9, "centre_eV": -1.94, "lower_mark_eV": -4.0, "upper_mark_eV": -0.4}}, "shares_within_0.3_eV_of_the_valence_band_top_percent": {"O 2p": 96, "Ti 3d": 2, "the rest": 2}, "shares_within_0.3_eV_of_the_conduction_band_bottom_percent": {"Nb 4d": 47, "Ti 3d": 46, "O 2p": 6, "the rest": 1}, "shares_of_the_highest_filled_state_percent": {"O 2p": 96, "Ti 3d": 2, "the rest": 2}, "shares_of_the_lowest_empty_state_percent": {"Ti 3d": 57, "Nb 4d": 42, "O 2p": 1}}, "structure": {"cell": {"a": 6.454, "b": 3.807, "c": 19.049}, "sites": [["Rb", "4c", 0.2149, 0.25, 0.1938], ["Ti", "4c", 0.1804, 0.25, 0.5328], ["Nb", "4c", 0.2269, 0.25, 0.894], ["O", "4c", 0.0315, 0.25, 0.6163], ["O", "4c", 0.1587, 0.25, 0.8035], ["O", "4c", 0.2641, 0.25, 0.4234], ["O", "4c", 0.3556, 0.25, 0.0099], ["O", "4c", 0.4324, 0.25, 0.5706]], "relaxed_in": "r²SCAN", "starting_structure": "a calculated one from the Materials Project"}, "ground_state": {"method": "r²SCAN", "program": "our DFT code", "energy_above_hull_meV_per_atom": 0, "magnetic_order": "none"}, "notes_on_the_results": {"notes": ["The highest energy at which Rb 4p holds most of the states is −8.28 eV, and the next band begins 3.40 eV above that."]}, "run_times": {"this_property": ["Our DFT code, r²SCAN single point with density of states (32 atoms, 84 k-points, 405-point k-mesh for the density of states): 86 s on 16 vCPUs (Intel Xeon)."]}}